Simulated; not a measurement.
{"formula": "C16H20Cl2CuN8O6", "space_group": "P-1", "property": "effective masses", "method": {"name": "r²SCAN+rVV10 without spin–orbit coupling or phonons, as the bare bands' conductivity masses, averaged over each edge's carriers at 300 K", "program": "The DFT code and BoltzTraP2 26.3.1"}, "notes": ["A carrier's mass is the harmonic mean over directions.", "The distance to the next band is the least at one k-point, among the states within 0.1 eV of the edge.", "A density-of-states mass is that of one band with both spins which would hold as many carriers.", "The moments are held in their order, which a real crystal may have lost at 300 K. Another order, even of nearly the same energy, can halve or double a heavy mass.", "Values are capped at 50 mₑ. A heavier mass is only rough, and the interpolation's noise can make it far too light.", "Coordinates of k are in the reciprocal axes of the conventional cell.", "The remaining notes are on the crystal's structure and ground state.", "r²SCAN binds monovalent Cu in oxides too weakly against divalent Cu and the metal, by about 0.1 eV for each Cu atom in our test against measurement. So it makes Cu₂O unstable against CuO and Cu, though the real one is stable. r²SCAN binds monovalent Cu in halides too weakly against divalent Cu and the metal, by 0.3 to 0.5 eV for each Cu atom in our tests against measurement. So it makes the real CuCl, CuBr and CuI unstable, and halides with less Cu too stable.", "Without a U, the gap in r²SCAN+rVV10 of a compound with moments on an open d shell can be several times too narrow.", "r²SCAN+rVV10 can choose the wrong magnetic order, or give one to a crystal that really has none."], "caution": "Some of these results are doubtful; see the notes after them.", "structure": {"cell": {"a": 7.579, "b": 7.993, "c": 9.847, "alpha": 98.8, "beta": 103.18, "gamma": 118.6}, "sites": [["Cu", "1a", 0, 0, 0], ["C", "2i", 0.1068, 0.2625, 0.4947], ["C", "2i", 0.203, 0.6715, 0.2974], ["C", "2i", 0.2382, 0.3926, 0.2183], ["C", "2i", 0.3742, 0.3111, 0.2276], ["C", "2i", 0.379, 0.84, 0.7506], ["C", "2i", 0.411, 0.0483, 0.1485], ["C", "2i", 0.4143, 0.579, 0.6753], ["C", "2i", 0.4504, 0.2977, 0.6], ["O", "2i", 0.05, 0.2973, 0.1369], ["O", "2i", 0.3554, 0.6356, 0.0063], ["O", "2i", 0.3706, 0.1245, 0.5294], ["N", "2i", 0.2906, 0.1264, 0.1405], ["N", "2i", 0.2915, 0.6566, 0.6635], ["N", "2i", 0.3325, 0.3883, 0.5898], ["N", "2i", 0.3344, 0.5836, 0.3091], ["H", "2i", 0.011, 0.1724, 0.5529], ["H", "2i", 0.052, 0.3589, 0.464], ["H", "2i", 0.0929, 0.1625, 0.3991], ["H", "2i", 0.0617, 0.5785, 0.3235], ["H", "2i", 0.1509, 0.6705, 0.1846], ["H", "2i", 0.2763, 0.4936, 0.9537], ["H", "2i", 0.2805, 0.9043, 0.7433], ["H", "2i", 0.2973, 0.8222, 0.3731], ["H", "2i", 0.3432, 0.8993, 0.0762], ["H", "2i", 0.5041, 0.6754, 0.0481], ["Cl", "2i", 0.1452, 0.1682, 0.8389]], "relaxed_in": "r²SCAN+rVV10", "starting_structure": "a measured one from the Crystallography Open Database"}, "values": {"electron_mass_mₑ": "over 50", "electron_masses_by_direction_mₑ": {"at 17° from [110]": 35, "at 18° from b": "over 50", "at 6° from the normal to the ab plane": "over 50"}, "electron_density_of_states_mass_mₑ": 9.0, "effective_density_of_conduction_states_at_300_K_per_cm3": 6.7e+20, "conduction_bottom_at": "zone-boundary point k = (−0.5, 0.5, 0.5)", "distance_to_the_next_conduction_band_of_its_spin_eV": 0.54, "distance_to_the_conduction_bottom_of_the_other_spin_eV": 0.56, "hole_mass_mₑ": "over 50", "hole_masses_by_direction_mₑ": {"at 16° from b": "over 50", "at 15° from [11−1]": "over 50", "at 13° from [111]": "over 50"}, "hole_density_of_states_mass_mₑ": 16, "effective_density_of_valence_states_at_300_K_per_cm3": 1.6e+21, "valence_top_at": "zone-boundary point k = (0, 0.5, 0)", "distance_to_the_next_valence_band_of_its_spin_eV": 0.69, "distance_to_the_valence_top_of_the_other_spin_eV": 0.14}, "ground_state": {"method": "r²SCAN+rVV10", "program": "dft", "energy_above_hull_meV_per_atom": 189, "magnetic_order": "ferromagnetic", "kind_of_order_is_decided_in_this_method": false}, "notes_on_the_results": {"notes": ["Electrons, whose edge lies at the zone-boundary point k = (−0.5, 0.5, 0.5): 35.1 mₑ at 17° from [110], 67 at 18° from b and 200 at 6° from the normal to the ab plane, with a harmonic mean of 62. Their density-of-states mass, that of one band with both spins which would hold as many carriers as all their valleys do, is 8.97 mₑ. At the edge's own wavevector, the next band of its spin lies 0.65 eV higher. Among the states within 0.1 eV of the edge, that vertical distance falls to about 0.54 eV. The other spin's edge lies about 0.56 eV higher.", "The valence band comes within 0.02 eV of its top at the zone-boundary point k = (−0.5, 0.5, 0.5) too.", "Holes, whose edge lies at the zone-boundary point k = (0, 0.5, 0): 470 mₑ at 16° from b, 630 at 15° from [11−1] and 1000 at 13° from [111], with a harmonic mean of 640. Their band comes within 0.02 eV of that edge at the zone-boundary point k = (−0.5, 0.5, 0.5), where the gap counts as direct. Their density-of-states mass, that of one band with both spins which would hold as many carriers as all their valleys do, is 15.7 mₑ. At the edge's own wavevector, the next band of its spin lies 0.83 eV lower. Among the states within 0.1 eV of the edge, that vertical distance falls to about 0.69 eV. The other spin's edge lies about 0.14 eV lower.", "HSE06 puts the conduction bottom at zone-boundary point k = (0, 0.5, 0), so the electrons' masses may differ from these.", "HSE06 puts the valence top in the other spin, so the holes' masses may differ from these.", "The gap of these bands, 1.43 eV, is well under HSE06's, 3.48, but HSE06 can overstate the gaps of such compounds, so either may be the nearer.", "The remaining notes are on the crystal's structure and ground state.", "Its volume ends 7% smaller than in the measured structure from which it began. The calculation leaves out thermal and zero-point expansion.", "The magnetic order is undecided, since the lowest states are too close to rank with confidence. The spins lie 7.6 Å or more apart and hardly couple, so they would be paramagnetic at all but the lowest temperatures."], "on_the_method": {"known_error": "We have no test on magnets or on crystals of molecules or on bands as narrow as its electrons' and holes', whose masses depend strongly on the functional, and whose real carriers often hop as small polarons."}}, "run_times": {"this_property": ["r²SCAN+rVV10 single point with band energies, 4 runs (53 atoms, 96 k-points, spin-polarised): from 39 s (bands at 40 k-points) to 87 s (bands at 320 k-points) on 16 vCPUs (AMD EPYC), summing to 4.2 min.", "BoltzTraP2, band interpolation and Boltzmann transport (53 atoms, 3 bands, 62 irreducible k-points): 4 s on 4 vCPUs (AMD EPYC).", "Together these used 67 vCPU-minutes."]}}